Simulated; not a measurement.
{"formula": "Ti3VN4", "space_group": "Pm-3m", "property": "Raman spectrum", "method": {"name": "harmonic modes at Γ, from force constants by displacements in r²SCAN", "program": "The DFT code, with our own scripts for the modes and their symmetries", "known_error": "In our tests on 8 metals, half of 23 measured Raman lines were met within 2.1%, but three were 13 to 15% off."}, "notes": ["Scattering by magnons is left out.", "The k-points can move a metal's low modes far: in our tests a denser mesh raised one by half in one metal, and made a large imaginary one real in another.", "The remaining notes are on the crystal's structure and ground state.", "r²SCAN can give a metal moments that are too large, or that the real one lacks, and can choose the wrong order."], "values": {"lines_allowed_by_symmetry": 0, "strongest_line_cm-1": null, "strongest_line_percent_of_area": null, "strongest_line_efficiency_1e-9_per_cm_per_sr": 0, "total_efficiency_1e-9_per_cm_per_sr": 0, "lines": [], "optical_modes_by_where_symmetry_allows_them": {"infrared": "5T1u", "neither Raman nor infrared": "2T2u"}}, "structure": {"cell": {"a": 4.22}, "sites": [["Ti", "3c", 0, 0.5, 0.5], ["V", "1a", 0, 0, 0], ["N", "1b", 0.5, 0.5, 0.5], ["N", "3d", 0.5, 0, 0]], "relaxed_in": "r²SCAN", "starting_structure": "an ordered model of a disordered alloy, made by putting other elements into a structure from the Materials Project or the Crystallography Open Database and relaxing it with the learned potential PET-OMat"}, "ground_state": {"method": "r²SCAN", "program": "dft", "energy_above_hull_meV_per_atom": 1, "magnetic_order": "antiferromagnetic"}, "notes_on_the_results": {"notes": ["There is no first-order Raman line. Weaker scattering by pairs of phonons isn't calculated.", "A separate calculation of its harmonic spectrum, by frozen waves, found no imaginary mode at its own wavevectors."]}, "run_times": {"this_property": ["r²SCAN finite-difference Γ-point phonons with their ground state (16 atoms, 9×9×9 k-mesh, spin-polarised): 4.2 min on 16 vCPUs (AMD EPYC)."]}}